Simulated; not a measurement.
{"formula": "TiMn2Co", "space_group": "F-43m", "property": "orbital make-up of the electronic states", "method": {"name": "r²SCAN, with Löwdin's projections of the states", "program": "our DFT code", "known_error": "In our tests on 61 crystals, our DFT code and VASP agreed within 0.05 eV on a centre and 1 point on a share nine times in ten, but another choice of orbitals often changes a share by 10 to 60% of itself, and typically moves a centre by 0.1 eV, or by 0.3 for an early metal's d and 0.7 for a metal's p."}, "notes": ["Our DFT code projects the states on free atoms' orbitals, made orthogonal by Löwdin's method, and our own script averages over energy, so counts and shares are approximate.", "A shell's centre is the mean energy of the middle 80% of its filled states, over all its element's atoms, and its marks are the means around their 10% and 90% points. Its count includes its share of the bonds, so a formally empty shell has one too.", "Energies are from the Fermi level, and states are counted down to −12 eV, or −17 for Ti 3d. A shell may have gaps between its marks, so its centre is a mean and needn't be a level. Weight in a distant band can pull a mark far out, and the centre too.", "Densities of states are of both spins, and are converged to about 5%, except beside narrow peaks and in dips. Those at the Fermi level are averaged over about 0.1 eV, so beside a steep edge they take in its tail.", "The rest of the states lies in shells that aren't named, such as most elements' outer s, or in no orbital, as between the atoms. Most metals' empty p shells aren't projected on, so their neighbours' counts and shares take in part of that weight.", "The remaining notes are on the crystal's structure and ground state.", "r²SCAN puts the magnetic metals Cr, Fe and Co too low in energy beside many of their compounds, so one that has been made can seem unstable, most of all where that element is among its competing phases.", "r²SCAN can give a metal moments that are too large, or that the real one lacks, and can choose the wrong order.", "r²SCAN's large moments on Mn made several metals' volumes over 5% too large in our tests."], "structure": {"cell": {"a": 5.989}, "sites": [["Ti", "4a", 0, 0, 0], ["Mn", "4b", 0.5, 0.5, 0.5], ["Mn", "4c", 0.25, 0.25, 0.25], ["Co", "4d", 0.75, 0.75, 0.75]], "relaxed_in": "r²SCAN", "starting_structure": "a calculated one from the Open Quantum Materials Database"}, "values": {"filled_shells": {"Ti 3d": {"electrons_per_atom": 3.1, "centre_eV": -2.21, "lower_mark_eV": -4.5, "upper_mark_eV": -0.5}, "Mn 3d": {"electrons_per_atom": 5.6, "centre_eV": -3.35, "lower_mark_eV": -4.5, "upper_mark_eV": -1.2}, "Co 3d": {"electrons_per_atom": 7.8, "centre_eV": -2.37, "lower_mark_eV": -4.1, "upper_mark_eV": -1.4}}, "states_at_the_fermi_level_per_eV_per_atom": 0.45, "mean_states_per_eV_per_atom_in_ranges_from_the_fermi_level": {"−1.5 to 0 eV": 0.71, "−0.3 to 0 eV": 0.6, "0 to 0.3 eV": 0.61, "0 to 1.5 eV": 1.33}, "shares_at_the_fermi_level_percent": {"Mn 3d": 45, "Ti 3d": 31, "Co 3d": 12, "the rest": 11}, "states_at_the_fermi_level_per_eV_per_atom_of_its_element": {"Ti 3d": 0.56, "Mn 3d": 0.4, "Co 3d": 0.22}}, "ground_state": {"method": "r²SCAN", "program": "our DFT code", "energy_above_hull_meV_per_atom": 105, "magnetic_order": "ferrimagnetic"}, "notes_on_the_results": {"notes": ["Within 1.5 eV of the Fermi level the density of states, per eV and atom and averaged over about 0.1 eV, is highest (2.18) at the upper end of that range. Within 1.5 eV of the Fermi level it is lowest (0.41) at −0.65 eV."]}, "run_times": {"this_property": ["Our DFT code, r²SCAN single point with density of states (4 atoms, 10×10×10 k-mesh, 19×19×19 k-mesh for the density of states, spin-polarised): 73 s on 4 vCPUs (Intel Xeon)."]}}